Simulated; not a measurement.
{"title": "Nb dissolved in Pd₂Si", "series": ["Guests in Pd₂Si, between the sites", "Guests in Pd₂Si, on the Pd site", "Guests in Pd₂Si, on the Si site", "Nb in silicides, between the sites", "Nb in silicides, on a metal's site", "Nb in silicides, on a non-metal's site"], "method": "Plane-wave PAW DFT in our DFT code, in a neutral periodic cell of the ideal crystal, of fixed size, at 0 K, with no zero-point energy or spin–orbit coupling. The learned potential PET-OMat-S 1.0 proposed starting structures, and gives none of the values. r²SCAN relaxed them with quicker settings: a 2×2×2 k-mesh, a smearing of 0.2 eV, coarser grids, larger cores for a host's late metals, and plane waves that fade out around 390 eV. r²SCAN's energies are single points at those structures, on a 6×6×5 mesh (interpolated from a coarser one) with that cutoff at 390 eV and a search for lower electronic and magnetic states, and are extrapolated from a smearing of 0.1 eV to none. PBEsol, RPBE and optB86b-vdW gave single points on the coarse mesh, with spin only where r²SCAN has moments and with those structures stretched to each one's own lattice, and take r²SCAN's correction for the mesh.", "definitions": "A solution energy is that of putting one guest atom in the crystal, and is positive where that costs energy. The guest comes from body-centred cubic Nb. A removed host atom goes to a reservoir at either of two limits. Each is where the host meets that pure element (face-centred cubic Pd; diamond-cubic Si) or, if that comes first, where the other element's vacancies cost nothing. Each method has its own limits, which are named as in r²SCAN. These are outer bounds, which ignore antisites, the host's other compounds and any that the guest would form. A relaxation volume is by how much the defect would swell the crystal at a fixed shape (which the bulk modulus also assumes), from the cell's pressure. The strain energy is roughly what that swelling would take off the solution energy, and hasn't been taken off. A route's highest saddle includes the making of any vacancy, and so is its activation energy in equilibrium, along its easiest direction. Routes and sites that aren't listed aren't compared, and may be lower.", "known_errors": "These solution energies haven't been checked against measurements. Interstitials' barriers in compounds haven't been checked against measurements. In compounds, activation energies were on average 51% off the measured ones, and 9 of 10 were too high. That misses our mark for the values. In tests, a final mesh 1.6 times as dense moved 9 solution energies by 0.03 eV on average (0.9% of their size, and 0.06 eV at most). Cells of twice the size moved 15 solution energies by 0.05 eV on average (1.4% of their size, and 0.19 eV at most). VASP in our DFT code's place moved 9 solution energies by 0.01 eV on average (0.3% of their size, and 0.03 eV at most).", "doubts": ["Some of these results are doubtful; see the notes after them."], "host": {"name": "Pd₂Si", "structure": "Fe₂P type", "space_group": "P-62m (189)", "r²SCAN lattice constants, Å": [6.468, 6.468, 3.505], "r²SCAN bulk modulus, GPa": 194, "supercell": "108 sites, at least 11.2 Å from their images", "formation energy, eV per atom": {"r²SCAN": -0.69, "PBEsol": -0.76, "RPBE": -0.66, "optB86b-vdW": -0.67}, "r²SCAN mean Bader charges, e": {"Pd": -0.39, "Si": 0.78}, "r²SCAN chemical potentials, in eV from the pure elements'": {"Pd-rich": {"Pd": 0.0, "Si": -2.08}, "Si-rich": {"Pd": -1.04, "Si": 0.0}}}, "sites": {"on the Pd site": {"solution energy, eV": {"against pure Pd": {"r²SCAN": 0.85, "PBEsol": 0.98, "RPBE": 0.83, "optB86b-vdW": 0.91}, "Pd-rich": {"r²SCAN": 0.85, "PBEsol": 0.98, "RPBE": 0.83, "optB86b-vdW": 0.91}, "Si-rich": {"r²SCAN": -0.19, "PBEsol": -0.17, "RPBE": -0.16, "optB86b-vdW": -0.1}}, "agreement": "r²SCAN, PBEsol, RPBE and optB86b-vdW put its value against pure Pd from 0.83 to 0.98 eV, a spread of 18% of r²SCAN's value.", "in r²SCAN": {"guest's nearest atoms' distances, Å": {"Si": [2.71, 2.71, 2.71, 2.71, 2.78], "Pd": [2.8, 2.8, 2.96, 2.96, 2.97, 2.97, 3.16, 3.17, 3.34, 3.37, 3.48, 3.48]}, "guest's Bader charge, e": 1.25, "guest's Bader volume, Å³": 13.9, "guest's moment, μB": 0.0, "relaxation volume, Å³": 4.1, "those distances in the perfect crystal, Å": {"Si": [2.55, 2.65, 2.65, 2.65, 2.65], "Pd": [2.82, 2.82, 2.85, 2.85, 2.85, 2.85]}, "guest's distance from the site, Å": 0.17, "largest move of a host atom, Å": 0.16, "strain energy of the fixed cell, eV": 0.01, "atoms around the guest (x y z from it, Å)": "Si 0.52 -1.89 -1.87; Si 0.52 -1.89 1.87; Si 0.52 1.89 -1.87; Si 0.52 1.89 1.87; Si -2.78 0.00 0.00; Pd 2.07 0.00 -1.89; Pd 2.07 0.00 1.89; Pd -1.90 1.48 1.73; Pd -1.90 1.48 -1.73; Pd -1.91 -1.48 -1.73; Pd -1.91 -1.48 1.73; Pd 2.35 2.11 0.00; Pd 2.36 -2.12 0.00; Pd -0.64 -3.28 0.00; Pd -0.67 3.31 0.00; Pd -0.21 0.01 -3.48; Pd -0.21 0.01 3.48", "each Wyckoff site's energy over the lowest, with the quicker settings, eV": [["3f", 1.37], ["3g", 0.0]]}}, "on the Si site": {"solution energy, eV": {"against pure Si": {"r²SCAN": 1.99, "PBEsol": 2.29, "RPBE": 1.88, "optB86b-vdW": 1.98}, "Pd-rich": {"r²SCAN": -0.09, "PBEsol": -0.01, "RPBE": -0.11, "optB86b-vdW": -0.04}, "Si-rich": {"r²SCAN": 1.99, "PBEsol": 2.29, "RPBE": 1.88, "optB86b-vdW": 1.98}}, "agreement": "r²SCAN, PBEsol, RPBE and optB86b-vdW put its value against pure Si from 1.88 to 2.29 eV, a spread of 21% of r²SCAN's value.", "in r²SCAN": {"guest's nearest atoms' distances, Å": {"Pd": [2.58, 2.58, 2.58, 2.63, 2.63, 2.63, 2.96, 2.96, 2.96], "Si": [2.84]}, "guest's Bader charge, e": 1.45, "guest's Bader volume, Å³": 13.0, "guest's moment, μB": 0.0, "relaxation volume, Å³": 8.8, "those distances in the perfect crystal, Å": {"Pd": [2.41, 2.41, 2.41, 2.65, 2.65, 2.65, 2.65, 2.65, 2.65]}, "guest's distance from the site, Å": 0.66, "largest move of a host atom, Å": 0.44, "strain energy of the fixed cell, eV": 0.03, "atoms around the guest (x y z from it, Å)": "Pd 1.59 -1.94 -0.59; Pd -2.48 -0.41 -0.58; Pd 0.88 2.35 -0.59; Pd -1.64 1.76 1.06; Pd -0.70 -2.31 1.05; Pd 2.35 0.55 1.06; Si 0.00 0.01 2.84; Pd 1.81 0.26 -2.33; Pd -1.14 1.44 -2.33; Pd -0.68 -1.70 -2.33", "each Wyckoff site's energy over the lowest, with the quicker settings, eV": [["2c", 0.0], ["1b", 1.29]]}}, "added, as an interstitial": {"solution energy, eV": {"r²SCAN": 1.35, "PBEsol": 1.51, "RPBE": 1.25, "optB86b-vdW": 1.39}, "agreement": "r²SCAN, PBEsol, RPBE and optB86b-vdW put it from 1.25 to 1.51 eV, a spread of 19% of r²SCAN's value.", "in r²SCAN": {"form": "The guest lies off the sites, 1.75 Å from the nearest. Empty or shared sites: Si (1.8 Å from the guest), Si (1.8 Å from the guest). An atom of Si (2.6 Å from the guest) lies off the sites, 2.39 Å from an atom of Pd. An atom of Si (2.6 Å from the guest) lies off the sites, 2.39 Å from an atom of Pd.", "guest's nearest atoms' distances, Å": {"Pd": [2.53, 2.53, 2.53, 2.94, 2.94, 2.94, 2.94, 2.94, 2.94], "Si": [2.57, 2.57]}, "guest's Bader charge, e": 1.22, "guest's Bader volume, Å³": 13.3, "guest's moment, μB": 0.0, "relaxation volume, Å³": 21.0, "atoms around the guest (x y z from it, Å)": "Pd 2.44 -0.65 0.00; Pd -1.81 -1.77 0.00; Pd -0.65 2.45 0.00; Si 0.00 0.01 2.57; Si 0.00 0.01 -2.57; Pd 0.81 -2.19 -1.79; Pd 0.81 -2.19 1.79; Pd -2.31 0.42 -1.78; Pd -2.31 0.42 1.78; Pd 1.50 1.81 -1.78; Pd 1.50 1.81 1.78", "strain energy of the fixed cell, eV": 0.18}}}, "compared": {"Pd-rich": {"lowest of these sites": {"r²SCAN": "Si site", "PBEsol": "Si site", "RPBE": "Si site", "optB86b-vdW": "Si site"}, "each route's highest saddle over the guest on its lowest site, eV": {"as an interstitial": {"r²SCAN": 3.71, "PBEsol": 4.03, "RPBE": 3.38, "optB86b-vdW": 3.75}, "by Pd vacancies": {"r²SCAN": 4.19, "PBEsol": 4.45, "RPBE": 3.94, "optB86b-vdW": 4.27}}, "lowest of these routes": {"r²SCAN": "as an interstitial", "PBEsol": "as an interstitial", "RPBE": "as an interstitial", "optB86b-vdW": "as an interstitial"}}, "Si-rich": {"lowest of these sites": {"r²SCAN": "Pd site", "PBEsol": "Pd site", "RPBE": "Pd site", "optB86b-vdW": "Pd site"}, "each route's highest saddle over the guest on its lowest site, eV": {"as an interstitial": {"r²SCAN": 3.81, "PBEsol": 4.19, "RPBE": 3.44, "optB86b-vdW": 3.81}, "by Pd vacancies": {"r²SCAN": 2.22, "PBEsol": 2.32, "RPBE": 2.01, "optB86b-vdW": 2.31}}, "lowest of these routes": {"r²SCAN": "by Pd vacancies", "PBEsol": "by Pd vacancies", "RPBE": "by Pd vacancies", "optB86b-vdW": "by Pd vacancies"}}}, "notes_on_the_results": {"doubts": ["With the quicker settings r²SCAN also found a structure 0.30 eV under the lowest interstitial, in which the defect has come apart or disordered the host. It isn't counted.", "The route as an interstitial has doubts, which its own record lists."]}, "run_times": ["r²SCAN relaxation of the perfect supercell, in our DFT code (108 atoms): 83 s on 16 vCPUs (AMD EPYC).", "r²SCAN single points at the full cutoff, on the fine mesh with a search for lower electronic states, and on the coarse mesh, in our DFT code, 8 runs (108 to 109 atoms): 28 to 54 s each on one H100.", "single points in PBEsol, RPBE, optB86b-vdW, in our DFT code, 4 runs (108 to 109 atoms): 10 to 39 s each on one H100.", "relaxations of a reference crystal or molecule in each functional, in our DFT code, 8 runs (1 to 9 atoms): 5 to 43 s each on 8 vCPUs (AMD EPYC, Intel Xeon).", "a search for single sites' forms with the learned potential PET-OMat-S 1.0, which only proposes structures, 2 runs (108 atoms): 124 to 205 s each on 4 vCPUs (AMD EPYC).", "r²SCAN relaxations of one site, in our DFT code, 2 runs (108 atoms): 873 to 994 s each on 8 vCPUs (AMD EPYC 9755).", "a search for forms and paths with the learned potential PET-OMat-S 1.0, which only proposes structures, 2 runs (109 atoms): 999 to 1,023 s each on 8 vCPUs (AMD EPYC, Intel Xeon).", "a stretch of the search for the lowest path, which is many r²SCAN relaxations and elastic bands, in our DFT code (109 atoms): 665 s on one H100."]}